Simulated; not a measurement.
{"formula": "ScPd3Sn", "space_group": "Cmcm", "property": "plasma frequency and Fermi velocity", "method": {"name": "r²SCAN", "program": "The DFT code and BoltzTraP2 26.3.1", "known_error": "In our tests on 28 metals, its plasma frequencies missed the measured ones by 13% in the median and were mostly too high, most of all in the magnets Fe and FeSn, at 1.7 and 2.6 times the measured."}, "notes": ["BoltzTraP2 interpolated the bands from 1400 irreducible k-points. The sums over the Fermi surface are at 300 K, without spin–orbit coupling. The plasma frequency is Drude's, unscreened. All electrons are taken to have one mean free path λ, which isn't calculated. Correlations that make electrons heavier are left out."], "values": {"plasma_frequency_eV": 4.69, "rms_fermi_velocity_1e5_m_per_s": 5.82, "resistivity_times_mean_free_path_1e-16_ohm_m2": 13.7, "lowest_plasma_frequency_eV": 3.19, "highest_plasma_frequency_eV": 5.37, "resistivity_times_mean_free_path_along_best_axis_1e-16_ohm_m2": 10.7, "resistivity_times_mean_free_path_along_worst_axis_1e-16_ohm_m2": 26.9}, "structure": {"cell": {"a": 4.768, "b": 14.917, "c": 4.755}, "sites": [["Sc", "4c", 0, 0.1438, 0.25], ["Pd", "4c", 0, 0.5529, 0.25], ["Pd", "4c", 0, 0.7481, 0.25], ["Pd", "4c", 0, 0.9463, 0.25], ["Sn", "4c", 0, 0.3583, 0.25]], "relaxed_in": "r²SCAN", "starting_structure": "a calculated one from the Alexandria database"}, "ground_state": {"method": "r²SCAN", "program": "dft", "energy_above_hull_meV_per_atom": 4, "magnetic_order": "none"}, "notes_on_the_results": {"notes": ["The plasma frequency is 5.37 eV along c, 5.18 along a and 3.19 along b, with a root mean square of 4.69. On their own k-mesh, these sums have 0.42 states per eV and atom at the Fermi level.", "The resistivity times λ is 10.7 × 10⁻¹⁶ Ω m² along c, 11.4 along a and 26.9 along b, with a harmonic mean of 13.7."]}, "run_times": {"this_property": ["r²SCAN single point with band energies, 8 runs (10 atoms, 280 k-points): from 10 s (bands at 99 k-points) to 30 s (bands at 700 k-points) on 16 vCPUs, summing to 2.7 min.", "BoltzTraP2, band interpolation and Boltzmann transport, 4 runs (10 atoms, 6 bands): from 6 s (99 irreducible k-points) to 13 s (1,400 irreducible k-points) on 4 vCPUs (AMD EPYC), summing to 31 s.", "Together these used 45 vCPU-minutes."]}}